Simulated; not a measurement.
{"formula": "Ge", "space_group": "Fd-3m", "property": "a first look at the mean thermal expansion and, from orthorhombic up, each axis's", "method": {"name": "quasi-harmonic phonons in a learned potential, starting from the crystal as relaxed in r²SCAN", "program": "the learned potential PET-OMat", "settings": {"potential": "PET-OMat"}, "run_in": "PET-OMat", "by_quantity": ["bulk modulus: PET-OMat, Reuss's bound at 300 K, on a structure that the potential relaxed and DFT didn't", "Grüneisen parameter, linear thermal expansion: PET-OMat, quasi-harmonic to first order, on a structure that the potential relaxed and DFT didn't, at 300 K", "heat capacity: PET-OMat, quasi-harmonic to first order, at constant pressure, on a structure that the potential relaxed and DFT didn't, at 300 K", "mean linear thermal expansion: PET-OMat, quasi-harmonic to first order, on a structure that the potential relaxed and DFT didn't"], "in_general": "The potential, not DFT, relaxes the crystal, whose phonons are calculated with it pulled and pushed. Grüneisen's relation gives the expansion, at the volume of 0 K. A potential's phonons can change erratically with strain. Which axis expands most is often wrong. The potential gives the forces and stresses. Our own scripts relax the crystal and take its compliance and force constants by finite differences, phonopy interpolates those, and the scripts sum over the modes.", "caveats": ["This first-order formula was chosen here over the full quasi-harmonic one because it matched measured expansions better, and this crystal may have been among those compared."]}, "notes": ["Thermal expansion, quasi-harmonic to first order, in the learned potential PET-OMat, which learned PBE. The potential itself relaxed the crystal, to 23.97 Å³ per atom, and every value here is for that structure, which DFT didn't relax. The phonons are on a dense mesh, with the crystal pulled and pushed a little. It leaves out electrons, spins, defects, melting and other changes of phase, and any anharmonicity beyond the modes' shift with strain."], "structure": {"origin_choice": 2, "cell": {"a": 5.673}, "sites": [["Ge", "8a", 0.125, 0.125, 0.125]], "relaxed_in": "r²SCAN", "starting_structure": "a measured one from the Crystallography Open Database"}, "values": {"mean_linear_thermal_expansion_at_300_K_by_a_learned_potential_in_10⁻⁶/K": 8.4, "mean_linear_thermal_expansion_from_300_to_1000_K_by_a_learned_potential_in_10⁻⁶/K": 9.0, "mean_Grüneisen_parameter_at_300_K_by_a_learned_potential": 0.86, "thermal_pressure_coefficient_at_300_K_by_a_learned_potential_in_MPa/K": 1.38, "Reuss_bulk_modulus_at_300_K_by_a_learned_potential_in_GPa": "53.4 (and 55.4 at 0 K without vibrations)", "heat_capacity_at_constant_pressure_at_300_K_by_a_learned_potential_in_J/(K·mol_of_atoms)": 23.4, "thermal_expansion_along_a_at_300_K_by_a_learned_potential_in_10⁻⁶/K": 8.4, "thermal_expansion_along_b_at_300_K_by_a_learned_potential_in_10⁻⁶/K": 8.4, "thermal_expansion_along_c_at_300_K_by_a_learned_potential_in_10⁻⁶/K": 8.4}, "notes_on_the_results": {"notes": ["At 300 K the mean linear coefficient is 8.4 × 10⁻⁶/K. The mean coefficient is 4.1 at 100 K, 7.5 at 200 K, 8.8 at 400 K, 9.0 at 500 K, 9.1 at 700 K, 9.2 at 1000 K and 9.3 at 1300 K, and averages 9.0 from 300 to 1000 K. The modes and the stiffness are kept as at 0 K, so a real crystal's coefficient usually rises further when hot.", "At 300 K the coefficient is the mean Grüneisen parameter, 0.86, times the heat capacity, 1.60 J/(K cm³), over three times the bulk modulus, 54.4 GPa by Reuss's bound, all at the volume that zero-point motion gives at 0 K. The first two multiply to the thermal pressure coefficient, by which the pressure rises at fixed volume: 1.38 MPa/K.", "The lowest third of the modes, at 76 cm⁻¹ on average, have a Grüneisen parameter of 0.04, and add 0.1 × 10⁻⁶/K to the mean coefficient. For the middle third (194 cm⁻¹) those are 1.24 and 4.0, and for the highest (258 cm⁻¹) 1.37 and 4.2.", "Zero-point motion changes the static crystal's volume by +0.46%, and warming to 300 K by a further +0.47%. That takes the bulk modulus from the static crystal's 55.4 GPa to 53.4. The heat capacity at 300 K is 23.3 J/(K·mol of atoms) at constant volume, and 23.4 at constant pressure."]}, "run_times": {"this_calculation": ["The learned potential PET-OMat, relaxation (2 atoms): 6 s on 4 vCPUs (AMD EPYC).", "The learned potential PET-OMat, relaxation, and quasi-harmonic phonons in supercells (2-atom unit cell): 16 s on 4 vCPUs (AMD EPYC).", "Together these used 88 vCPU-seconds."]}}